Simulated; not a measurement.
{"fragment": "CN", "formula": "CN", "face": "NiSi(010)", "about": "Part of a network of reactions for the thermal atomic layer deposition of NiSi on itself. The slab was cut from the crystal at rev-vdW-DF2's lattice (a = 5.156, b = 3.364, c = 5.600 Å), and is 6.7 Å thick, with its lowest 40% of atoms held and Ni and Si outermost. In rev-vdW-DF2 its surface energy is 16% above that of the lowest face that was tried, (111), at chemical potentials midway between those of the film's equilibria with its two neighbouring solids. In rev-vdW-DF2's tests of this slab with Cl, CO and an adatom, a finer k-mesh than the energies' moved an energy of adsorption by up to 0.01 eV (0.9%), a wider cell (where the site was the same) by 0.05 eV (3.9%), and more held layers by 0.03 eV (2.3%), where the percentages are of those energies' mean size. Large adsorbates in the wide cell also shift the top atoms sideways, by up to 0.5 Å, which those tests don't cover. ", "method": "Plane-wave PAW DFT. rev-vdW-DF2 made the structures and vibrations, from starts that learned potentials proposed, and r²SCAN+rVV10, optB88-vdW and RPBE are single points on those structures. optB88-vdW is close kin to rev-vdW-DF2, so their agreement shows little, and RPBE has no dispersion, so it binds large fragments too weakly. A star marks what is adsorbed. Each fragment is alone in its cell on a clean face, where a film that grows is crowded and rough. Energies are electronic, with no zero-point energy unless they say so. The slab is Ni40Si40, with its lowest 32 atoms held, in a cell of 1.16 nm² by 22.5 Å, with a dipole correction. Its k-mesh is 2×2 shifted for structures and 3×3 shifted for energies, which are extrapolated from a Gaussian smearing of 0.2 eV. Each energy had a search for lower electronic states. rev-vdW-DF2's also tested for a magnet, and the other methods have spin only where it found one. Free molecules and solids were relaxed in rev-vdW-DF2 too, in cells and meshes of their own, and each method has one cutoff for them and the slab. Atoms count as bonded within 1.22 times the sum of their covalent radii plus 0.1 Å, and hollows of different stacking aren't told apart. Wavenumbers are with the slab held still, so by the reduced mass the stretch of a bond to one of its atoms is too low, by up to about half where that atom is much the lighter.", "search": "The learned potential PET-MAD relaxed 40 starts, which were made by docking it at random sites. It then tried 16 changes to the lowest. Another learned potential relaxed 48 more starts. DFT relaxed 5 of the proposed structures.", "known_errors": ["Against 9 binding energies of H, O and small molecules on Ru, Rh and Ir, derived from measurements, the mean absolute error was 0.33 eV (29% of the mean size) in rev-vdW-DF2, 0.49 (43%) in r²SCAN+rVV10, 0.33 (29%) in optB88-vdW and 0.29 (25%) in RPBE. In rev-vdW-DF2, all of them were too strong. RPBE's error is mostly that of NH₃ and two alkanes, which it binds too weakly or not at all. In rev-vdW-DF2, 7 differences between them of over 0.2 eV (0.61 on average) were 25% off, and 100% had the right sign. So rev-vdW-DF2 missed our pass mark (0.2 eV and 25%, with differences under 50% off and 85% right in sign). Trends between faces are barely tested. No measured case had a halogen, a precursor or a large ligand, or was on Mo or a compound.", "A random 75 early fragments were searched again, about three times as hard and from another seed. In rev-vdW-DF2 that found a state over 0.1 eV lower (3% of a mean formation energy) in 6 of them, by at most 0.8 eV. The larger ones among them had had about 50 to 65 starts on PET-MAD, where later ones have 112."], "formation_energy_eV": {"reaction": "CH4(g) + NH3(g) → CN* + 3.5 H2(g)", "rev-vdW-DF2": 2.06, "r²SCAN+rVV10": 2.22, "optB88-vdW": 1.97, "RPBE": 2.62, "range": "0.65 eV, 29% of their mean size (0.25 eV without RPBE)", "signs": "agree"}, "in_rev-vdW-DF2": {"bonded": "C to 1 Ni; N to 1 Si", "bonds_to_the_slab_Å": {"C1–Ni(s)": [1.82], "N2–Si(s)": [1.83]}, "own_bonds_Å": {"C1–N2": 1.21}, "bader_charge_e": -0.95, "bader_charges_e": {"C1": 0.64, "N2": -1.59}, "work_function_eV": {"clean": 5.01, "with_it": 5.1}, "d_band_centre_of_the_bonded_atoms_when_clean_eV": -1.77, "largest_move_of_a_slab_atom_Å": 0.21, "poses_and_their_eV_above_it_on_the_structures_mesh": [["C to 1 Ni; N to 1 Si", 0.0], ["C to 1 Si", 0.37], ["C to 2 Si; N to 1 Si", 0.4], ["C to 1 Si; N to 1 Ni", 0.42], ["C to 2 Ni; N to 1 Si", 0.42]], "structure_Å": "C1 0.00 0.00 1.26; N2 -1.14 0.28 1.54; Ni(s) 1.38 -0.39 0.12; Si(s) -2.17 0.56 0.05"}, "run_times": ["a search for a fragment's poses with the learned potential PET-MAD (82 atoms): 167 s on 16 vCPUs (Intel Xeon).", "relaxations with a learned potential, and not DFT (82 atoms): 8 s on one shared H100.", "rev-vdW-DF2 relaxation of a slab, 6 runs (80 to 82 atoms): 40 to 274 s each on 16 vCPUs (AMD EPYC, Intel Xeon).", "rev-vdW-DF2 single point on a slab, with a search for lower electronic states, 3 runs (80 to 82 atoms): 25 to 301 s each on 16 vCPUs (AMD EPYC, Intel Xeon).", "r²SCAN+rVV10 single point on a slab, with a search for lower electronic states, 2 runs (80 to 82 atoms): 243 to 259 s each on 16 vCPUs (Intel Xeon).", "optB88-vdW single point on a slab, with a search for lower electronic states, 2 runs (80 to 82 atoms): 48 to 62 s each on 16 vCPUs (AMD EPYC, Intel Xeon).", "RPBE single point on a slab, with a search for lower electronic states, 2 runs (80 to 82 atoms): 28 to 57 s each on 16 vCPUs (AMD EPYC, Intel Xeon).", "rev-vdW-DF2 force constants of an adsorbate by finite differences in the DFT code (82 atoms): 321 s on 16 vCPUs (Intel Xeon)."]}